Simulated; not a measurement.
{"material": "amorphous La₅₇Ti₃₃Al₁₀ oxide", "family": "optical oxide films and glasses", "design": {"base": "La", "second": "Ti", "second_percent": 33, "third": "Al", "third_percent": 10, "fourth": null, "fourth_percent": 0}, "nominal_atomic_percent": {"Al": 3.75, "La": 21.39, "O": 62.48, "Ti": 12.38}, "method": "One cell of this glass, which learned potentials quenched from the melt and DFT then relaxed. One cell's values scatter about the glass's. Springs kept the hot anions from pairing. So fast a quench leaves more disorder than a real glass has, and the composition may really crystallise or unmix. VASP then calculated the cells in r²SCAN+rVV10 at one k-point, without spin. A cell counts as relaxed if no force is over 0.15 eV/Å. A learned potential proposes how the ions follow a strain or a field, and directions in which it slides are pinned. That can leave one cell's modulus a fifth too high. The moduli are Voigt's averages, an upper bound. Neighbours are counted within 1.32 times the cation's usual distance to its three nearest anions, and their means are over the cations. The mean bond length averages each kind of bond's median. The formation energy is from the elements' crystals and molecules, whose runs had their own cutoff and k-meshes, with no correction. The electrons' responses are plain r²SCAN's. The spectrum is of independent electrons on a finer mesh, with the empty bands raised by HSE06's shift. Tauc's line is fitted where α is 30,000 to 200,000 per cm, and no gap is given where it ends well below the cells' lowest transitions. The index is at 633 nm, from ε∞ in a finite field, with that spectrum's dispersion.", "check_against_measurements": {"summary": "Against measurements on dense films and bulk glasses of oxides and oxynitrides, this method's mean error, and its root-mean-square error in a change, were: density 1% low and 5% (45 cases); Young's modulus 18% low and 21% (29 cases); index 1% high and 3% (34 cases); dielectric constant κ 3% low and 37% (76 cases); Tauc gap 13% low and 23% (31 cases, and 1 with no value). Over amorphous materials of all sorts, they were 1% high and 2% for 50 bond lengths, and 1% high and 13% for 53 coordination numbers. No formation energy or thermal conductivity was compared.", "properties": {"density": {"bar": "met", "least_change_taken_as_resolved": "12%"}, "Young's modulus": {"bar": "missed, with an error in a change of 21% (23% among films), against a bar of 11% and 64% for predicting no change", "least_change_taken_as_resolved": "26%"}, "refractive index": {"bar": "missed, with an error in a change of 4.1% among films, against a bar of 3.5% and 19% for predicting no change", "least_change_taken_as_resolved": "7%"}, "dielectric constant κ": {"bar": "missed, with an error in a change of 37% (45% among films), against a bar of 15% and 90% for predicting no change", "least_change_taken_as_resolved": "57%"}, "Tauc gap": {"bar": "missed, with an error in a change of 23%, against a bar of 9% and 39% for predicting no change", "least_change_taken_as_resolved": "26%"}, "mean bond length": {"bar": "missed, with an error in a change of 2.7% among films, against a bar of 2% and 22% for predicting no change", "least_change_taken_as_resolved": "4%"}, "mean coordination number": {"bar": "missed, with an error in a change of 13% (15% among films), against a bar of 10% and 69% for predicting no change", "least_change_taken_as_resolved": "17%"}}}, "known_limit": "In the comparison with measurements, five of nine films with much La or Zr had a calculated κ of 1.6 to 1.8 times the measured one, though two of LaLuO₃ had a third too little. So a rise in κ that comes from adding either may not be real.", "atoms_in_the_cell": {"Al": 4, "La": 22, "O": 63, "Ti": 12}, "density_g_per_cm3": 5.552, "youngs_modulus_gpa": 115.126, "mean_coordination": 6.421, "mean_bond_length_angstrom": 2.308, "formation_energy_ev_per_atom": -3.629, "bulk_modulus_gpa": 95.712, "shear_modulus_gpa": 44.295, "failures": [], "structure_from_the_learned_potential": {"cubic_cell_side_angstrom": 11.246, "positions_angstrom": {"Al": [[10.722, 2.525, 7.508], [7.582, 8.606, 7.097], [2.908, 3.434, 6.794], [2.183, 9.685, 10.41]], "La": [[4.126, 2.546, 3.766], [0.421, 1.004, 10.448], [5.045, 10.144, 4.832], [5.04, 4.679, 0.23], [0.628, 4.893, 4.938], [10.737, 8.346, 8.887], [7.849, 2.765, 9.281], [0.69, 8.593, 4.813], [8.451, 2.482, 5.266], [8.583, 6.766, 4.137], [2.715, 10.189, 2.231], [0.698, 1.051, 4.387], [10.12, 9.312, 1.654], [3.86, 6.526, 3.386], [5.343, 10.214, 9.448], [6.158, 8.218, 1.317], [2.542, 11.167, 7.129], [9.966, 2.937, 1.888], [8.718, 5.936, 0.381], [1.403, 4.543, 9.471], [3.706, 6.952, 7.219], [6.5, 0.769, 1.585]], "O": [[6.938, 10.088, 0.129], [8.828, 4.821, 2.729], [8.304, 7.696, 1.942], [6.34, 8.307, 8.289], [1.702, 8.151, 9.711], [6.676, 6.616, 10.58], [9.214, 1.626, 7.455], [0.215, 9.787, 6.93], [10.389, 6.613, 6.006], [6.863, 3.021, 7.071], [6.421, 3.82, 4.358], [5.672, 2.969, 1.811], [5.149, 6.134, 5.396], [4.853, 0.895, 8.219], [3.427, 4.387, 2.329], [6.383, 5.622, 2.097], [10.771, 7.12, 0.636], [7.111, 8.685, 5.413], [3.084, 3.179, 11.005], [2.046, 1.966, 2.41], [8.086, 3.673, 0.376], [10.565, 2.821, 4.128], [4.278, 6.782, 0.939], [5.742, 5.597, 7.877], [9.186, 8.896, 10.504], [2.188, 4.976, 7.224], [8.583, 7.344, 7.821], [9.654, 0.265, 5.183], [7.427, 0.371, 9.359], [7.931, 5.298, 6.055], [10.335, 4.0, 6.662], [3.696, 9.105, 11.113], [7.361, 10.471, 3.326], [10.829, 5.994, 8.683], [1.822, 5.747, 0.301], [2.097, 2.999, 5.264], [2.342, 11.113, 9.444], [1.025, 10.195, 0.367], [5.504, 3.107, 9.733], [7.987, 2.193, 2.878], [2.279, 6.858, 5.112], [9.532, 8.984, 4.184], [2.48, 10.26, 4.702], [4.63, 0.374, 2.908], [10.96, 6.824, 3.381], [4.59, 3.461, 6.236], [8.295, 5.124, 8.943], [3.594, 6.153, 9.625], [4.645, 0.751, 10.924], [10.18, 10.901, 9.07], [10.977, 2.871, 9.153], [0.508, 3.068, 0.341], [2.739, 2.526, 8.317], [0.406, 10.374, 3.038], [4.127, 1.009, 5.674], [3.936, 9.321, 7.208], [8.639, 9.982, 6.988], [9.432, 0.38, 0.42], [4.628, 8.708, 3.038], [1.948, 7.776, 2.199], [0.415, 1.199, 6.846], [0.742, 4.619, 2.434], [6.714, 0.63, 5.752]], "Ti": [[9.596, 5.652, 7.351], [2.005, 3.515, 1.435], [6.134, 4.775, 6.147], [8.342, 10.172, 4.795], [0.702, 6.479, 1.83], [5.547, 1.678, 6.708], [4.081, 2.026, 9.776], [7.009, 6.498, 8.798], [8.579, 10.645, 10.363], [10.087, 11.12, 7.148], [2.966, 7.122, 10.962], [7.054, 3.953, 2.614]]}}, "structure_relaxed_by_dft": {"cubic_cell_side_angstrom": 11.239, "positions_angstrom": {"Al": [[10.704, 2.523, 7.52], [7.57, 8.605, 7.088], [2.903, 3.425, 6.809], [2.183, 9.672, 10.375]], "La": [[4.133, 2.535, 3.775], [0.434, 1.0, 10.412], [5.047, 10.143, 4.828], [5.032, 4.681, 0.247], [0.637, 4.888, 4.951], [10.726, 8.347, 8.862], [7.87, 2.773, 9.284], [0.699, 8.575, 4.784], [8.448, 2.467, 5.262], [8.575, 6.767, 4.118], [2.715, 10.203, 2.216], [0.702, 1.046, 4.386], [10.108, 9.313, 1.644], [3.877, 6.512, 3.38], [5.347, 10.225, 9.464], [6.153, 8.215, 1.303], [2.547, 11.144, 7.118], [9.94, 2.942, 1.887], [8.737, 5.939, 0.344], [1.38, 4.527, 9.463], [3.705, 6.938, 7.204], [6.52, 0.777, 1.569]], "O": [[6.931, 10.079, 0.117], [8.8, 4.826, 2.716], [8.299, 7.677, 1.919], [6.33, 8.316, 8.29], [1.731, 8.147, 9.636], [6.667, 6.619, 10.596], [9.206, 1.611, 7.439], [0.226, 9.777, 6.914], [10.399, 6.625, 6.021], [6.863, 3.02, 7.075], [6.401, 3.789, 4.375], [5.683, 2.975, 1.809], [5.138, 6.105, 5.392], [4.842, 0.899, 8.226], [3.427, 4.37, 2.335], [6.321, 5.641, 2.181], [10.772, 7.134, 0.642], [7.114, 8.676, 5.396], [3.087, 3.174, 11.014], [2.055, 1.94, 2.416], [8.091, 3.67, 0.342], [10.562, 2.821, 4.132], [4.249, 6.788, 0.93], [5.746, 5.597, 7.869], [9.159, 8.874, 10.465], [2.182, 4.973, 7.223], [8.559, 7.334, 7.802], [9.658, 0.255, 5.178], [7.423, 0.392, 9.37], [7.937, 5.276, 6.038], [10.335, 3.999, 6.673], [3.69, 9.098, 11.092], [7.384, 10.458, 3.29], [10.81, 5.995, 8.699], [1.809, 5.756, 0.288], [2.104, 2.991, 5.275], [2.363, 11.112, 9.434], [1.003, 10.165, 0.325], [5.508, 3.112, 9.747], [7.975, 2.199, 2.882], [2.281, 6.844, 5.112], [9.539, 8.978, 4.162], [2.472, 10.282, 4.656], [4.649, 0.384, 2.91], [10.934, 6.803, 3.387], [4.587, 3.445, 6.268], [8.284, 5.141, 8.955], [3.604, 6.114, 9.609], [4.64, 0.756, 10.941], [10.173, 10.894, 9.067], [10.889, 2.878, 9.178], [0.51, 3.044, 0.352], [2.708, 2.535, 8.339], [0.396, 10.4, 3.009], [4.122, 1.0, 5.692], [3.945, 9.306, 7.127], [8.63, 9.971, 6.984], [9.427, 0.383, 0.421], [4.63, 8.695, 3.04], [1.917, 7.794, 2.257], [0.419, 1.199, 6.875], [0.758, 4.622, 2.436], [6.711, 0.626, 5.749]], "Ti": [[9.59, 5.656, 7.341], [2.008, 3.488, 1.447], [6.134, 4.761, 6.162], [8.34, 10.151, 4.778], [0.707, 6.482, 1.845], [5.551, 1.672, 6.72], [4.085, 2.033, 9.787], [6.997, 6.509, 8.807], [8.593, 10.641, 10.341], [10.081, 11.113, 7.121], [2.96, 7.108, 10.916], [7.026, 3.966, 2.645]]}}, "run_times": ["melt and quench on the learned potential PET-MAD-S 1.6 (with VASP's single points, to correct its pressure), 6 runs (96 to 104 atoms): 8,470 to 15,802 s each on 4 vCPUs (AMD EPYC).", "r²SCAN+rVV10 relaxation in VASP, 6 runs (96 to 104 atoms): 485 to 1,118 s each on 16 vCPUs (AMD EPYC, Intel Xeon).", "r²SCAN response to a field in VASP, 4 runs (96 to 101 atoms): 2,272 to 3,753 s each on 16 vCPUs (AMD EPYC).", "r²SCAN+rVV10 force constants in VASP, 4 runs (96 to 101 atoms): 808 to 1,814 s each on 16 vCPUs (AMD EPYC, Intel Xeon).", "r²SCAN+rVV10 elastic constants in VASP, 6 runs (96 to 104 atoms): 1,541 to 2,948 s each on 16 vCPUs (AMD EPYC, Intel Xeon).", "HSE06 levels in VASP, 4 runs (96 to 101 atoms): 325 to 611 s each on 16 vCPUs (AMD EPYC, Intel Xeon).", "r²SCAN optical spectrum in VASP, 4 runs (96 to 101 atoms): 947 to 1,651 s each on 16 vCPUs (AMD EPYC, Intel Xeon)."]}